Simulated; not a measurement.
{"formula": "NaLiTcF6", "space_group": "P-31c", "property": "electric field gradients and quadrupole couplings", "method": {"name": "r²SCAN", "program": "dft", "known_error": "In our tests on 74 crystals, none a known magnet or with a U, 83 quadrupole couplings lay typically 10% from the measured ones, but small ones can be far off, and in four salts with nearly degenerate d orbitals Fe's Mössbauer splittings were mostly 1.6 to 3 times too large."}, "notes": ["The gradients are for atoms at rest. Vzz is the tensor's principal value of largest size. A coupling is the size of eQVzz/h, for the isotope's tabulated quadrupole moment Q (Stone, IAEA, INDC(NDS)-0833, 2021).", "The gradients are those of the magnetic state, whose order, uneven filling of the orbitals or slight distortion can give a site a gradient or an asymmetry that the structure's symmetry forbids. Where it makes a site's atoms differ, the largest is given. An NQR line leaves out the hyperfine field of that order, which would split it.", "The remaining notes are on the crystal's structure and ground state.", "r²SCAN can choose the wrong magnetic order, or give one to a crystal that really has none."], "caution": "The crystal's structure or ground state is in some doubt; see the notes after the results.", "values": {"sites": {"Na": {"Vzz_1e21_V_per_m2": -0.17, "asymmetry": 0.0, "Vzz_axis": "along c", "isotope": "23Na", "quadrupole_coupling_size_MHz": 0.428, "highest_NQR_line_MHz": 0.214}, "Li": {"Vzz_1e21_V_per_m2": -0.029, "asymmetry": 0.0, "isotope": "7Li", "quadrupole_coupling_size_MHz": 0.028, "highest_NQR_line_MHz": 0.014}, "Tc": {"Vzz_1e21_V_per_m2": 2.18, "asymmetry": 0.0, "isotope": "99Tc", "quadrupole_coupling_size_MHz": 6.81, "highest_NQR_line_MHz": 1.13}, "F": {"Vzz_1e21_V_per_m2": 10.3, "asymmetry": 0.24}}}, "structure": {"cell": {"a": 5.189, "c": 9.749}, "sites": [["Na", "2b", 0, 0, 0], ["Li", "2c", "1/3", "2/3", 0.25], ["Tc", "2d", "2/3", "1/3", 0.25], ["F", "12i", 0.0121, 0.362, 0.6407]], "relaxed_in": "r²SCAN", "starting_structure": "a calculated one from the Alexandria database"}, "ground_state": {"method": "r²SCAN", "program": "dft", "energy_above_hull_meV_per_atom": 8, "magnetic_order": "ferromagnetic", "kind_of_order_is_decided_in_this_method": false}, "notes_on_the_results": {"notes": ["The remaining notes are on the crystal's structure and ground state.", "The magnetic order is undecided, since the lowest states are too close to rank with confidence.", "Without a U, the gap in r²SCAN of a compound with moments on an open d shell can be several times too narrow."]}, "run_times": {"this_property": ["r²SCAN single point with electric field gradients (18 atoms, 196 k-points, spin-polarised): 11 s on 16 vCPUs (Intel Xeon)."]}}